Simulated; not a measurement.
{"formula": "KLiNpTe3", "space_group": "P2_1/m", "property": "magnetic ground state among collinear orders", "method": {"name": "r²SCAN+rVV10", "program": "dft", "known_error": "On compounds of Ce, Yb and the actinides in our tests, it told rightly whether a magnet has a net moment or is an antiferromagnet in 29 of 41, and gave moments to 30 of 43 that have no magnetic order."}, "notes": ["The moments are spins alone, and a site's is that within a sphere whose radius is about 0.4 of its atom's shortest bond.", "A label such as Te2 counts that element's sites, in the structure's order.", "The values with spin–orbit coupling rest on a further run, with no atom moved and the spins started along c. All the others leave it out. A small change in an actinide's spin doesn't show that the coupling matters little.", "A partly filled 5f shell has several states in r²SCAN, and a calculation can end in one that is up to 0.1 eV per atom above the lowest, with another gap and another ranking of the magnetic orders.", "The moments on neptunium are the spins alone, without the orbital moment, which opposes the spin and is usually as large or larger. The real moments on neptunium, and their order, may be quite different, or they may vanish.", "The fillings of the 5f orbitals in these states weren't compared, so some of the difference between them may not be a coupling of the spins.", "With moments on an open 5f shell, the gap in r²SCAN+rVV10 was typically one to two thirds of HSE06's in our tests, both without spin–orbit coupling, which may narrow them."], "caution": "Some of these results are doubtful; see the notes after them.", "structure": {"cell": {"a": 9.401, "b": 4.513, "c": 10.013, "beta": 105.47}, "sites": [["K", "2e", 0.2023, 0.25, 0.2528], ["Li", "2e", 0.0808, 0.25, 0.5912], ["Np", "2e", 0.6801, 0.25, 0.156], ["Te", "2e", 0.1109, 0.25, 0.8729], ["Te", "2e", 0.5443, 0.25, 0.8376], ["Te", "2e", 0.7773, 0.25, 0.4642]], "relaxed_in": "r²SCAN+rVV10", "starting_structure": "a calculated one from the Alexandria database"}, "values": {"magnetic_order": "antiferromagnetic", "kind_of_order_is_decided_in_this_method": true, "net_moment_μB_per_formula_unit": 0.0, "site_moments_μB": {"Np": [3.26, -3.26], "Te2": [0.05, -0.05], "Te3": [0.06, -0.06]}, "with_spin_orbit": {"sizes_of_spin_moments_μB": {"Np": 3.08}}, "without_it_on_the_same_k_points": {"sizes_of_spin_moments_μB": {"Np": 3.26}}, "list_of_orders": [{"order": "the ground state's order (spins opposed in half of the Np–Np pairs at 4.47 Å, all at 4.50 Å, half at 7.91 Å and half at 8.07 Å)", "energy_meV_per_magnetic_atom": -17.0}, {"order": "spins opposed in none of the Np–Np pairs at 4.47 Å, none at 4.50 Å, all at 7.91 Å and all at 8.07 Å", "energy_meV_per_magnetic_atom": -7.4}, {"order": "spins opposed in none of the Np–Np pairs at 4.47 Å, none at 4.50 Å, none at 7.91 Å and all at 8.07 Å", "energy_meV_per_magnetic_atom": -7.3}, {"order": "spins opposed in none of the Np–Np pairs at 4.47 Å, none at 4.50 Å, all at 7.91 Å and none at 8.07 Å", "energy_meV_per_magnetic_atom": -0.5}, {"order": "parallel spins", "energy_meV_per_magnetic_atom": 0}, {"order": "spins opposed in all of the Np–Np pairs at 4.47 Å, none at 4.50 Å, all at 7.91 Å and none at 8.07 Å", "energy_meV_per_magnetic_atom": 114}]}, "ground_state": {"method": "r²SCAN+rVV10", "program": "dft", "energy_above_hull_meV_per_atom": 45}, "notes_on_the_results": {"notes": ["By their coarse meshes of k-points, the list's energies can be several meV off.", "Spins are opposed in all of the Np–Np pairs at 4.51 Å and in half at 4.55 Å. The spins form alternating (012) layers, 3.3 Å apart.", "This is the lowest state found from nine collinear starts. The list's distances and energies, per Np, are from rougher runs with fewer k-points, on the structure relaxed from parallel spins. With the two compared states relaxed and with the full k-points, this state lies 28 meV per Np below parallel spins. The list leaves out further states, from +114 up. In the list, the states at −7.4, −7.3, −0.5 and 0 are metals.", "The ground state's band edges weren't searched for again with spin–orbit coupling, so its gap with that may be too wide."]}}